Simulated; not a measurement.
{"material": "amorphous Hf₀.₈Al₀.₂O₁.₉ on GaAs", "family": "amorphous insulators on silicon, germanium and other cubic channels", "design": {"channel": "GaAs", "host": "Hf", "guest": "Al", "share": 0.2, "nitrogen": 0}, "what": "band alignment of amorphous Hf₀.₈Al₀.₂O₁.₉ and GaAs(001), as the mean of 10 stacks", "method": "A stack is periodic, with two abrupt interfaces on GaAs(001), and has no native oxide, interlayer, hydrogen or fixed charge. Both of the channel's faces end in Ga. The insulator has just enough extra anions to take the electrons of the faces' cut bonds. The insulator was melted and quenched between the faces by the learned potential PET-MAD, with every mass set to 25 u, under restraints that keep the channel whole, its back bonds free of anions, the anions apart and the film unpolarised. Then r²SCAN relaxed it for up to about eight steps at one k-point, with the channel's inner planes held, and lined up the two sides by the potentials at their atoms. The insulator's edges are medians over 6 cells of the glass alone, which PET-MAD quenched and r²SCAN relaxed. They are from PBE0 with 1/ε∞ of exact exchange, in one snapshot of PET-MAD's zero-point and 300 K vibrations. The channel's edges are HSE06's at r²SCAN's lattice, with the valence edge raised as spin–orbit coupling raises r²SCAN's. The code is our DFT code, but for the channel's lattice and spin–orbit shift and the glass's ε∞, which are VASP's. The optical permittivity is from r²SCAN in VASP.", "check_against_measurements": {"summary": "This method failed its check, against internal photoemission from one group on 12 channels and photoemission from seven groups on silicon. Between channels, a change in the insulator's conduction edge over the channel's valence edge was 0.68 eV off (root mean square), where 0.5 was allowed and predicting no change gives 0.70. A change of insulator was 0.69 eV off for electrons, against 0.64, and 0.87 for holes, against 0.92. Without silica, both were about twice as far off as predicting no change. Against internal photoemission, the conduction edges of insulators other than silica lay 0.5 eV too low on silicon, on average, and 0.5 eV too high on germanium. Barriers for holes were 0.7 eV too high on average, and Al₂O₃'s and HfO₂'s on silicon 0.9 to 2.3 eV too high. Nine of the alloy channels weren't compared, SiGe among them. The channel's gap, which the barrier for electrons subtracts, is unchecked, as are the density, the permittivity and the bonds.", "properties": {}}, "caveats": ["The potential feels no long-range field, and it sets where the ions near the interface end up, and so the interface's dipole. Melting eight pairs again in r²SCAN moved their mean barriers by up to 0.7 eV, and the standard errors leave that out.", "A stack has a gap if r²SCAN gives it over 0.3 eV at its one k-point. The others are averaged in, and the mean is unsound if they are the majority.", "By our own rule, a cell is partly crystallised if its cations' strongest Bragg peak is over half a perfect crystal's. Glassy ones have 0.15 to 0.4 of it, and some lie between.", "The hybrid's gaps of these glasses can miss those of real films by about 2 eV either way. Silica's is 9.9 eV against a measured 8.9 (Afanas'ev and Stesmans, 2000)."], "percent_of_stacks_with_a_gap": 100.0, "channel_gap_ev": 1.231, "values": {"electron_barrier_ev": 2.229, "hole_barrier_ev": 2.929, "insulator_gap_ev": 6.39, "density_g_cm3": 7.823, "optical_permittivity": 3.777}, "standard_errors_of_sampling": {"electron_barrier_ev": 0.103, "hole_barrier_ev": 0.11, "insulator_gap_ev": 0.086, "density_g_cm3": 0.069, "optical_permittivity": 0.037}, "standard_deviation_between_stacks_ev": 0.298, "with_the_glass_edges_from": {"r2scan": {"electron_barrier_ev": 1.469, "hole_barrier_ev": 1.9}, "hse06": {"electron_barrier_ev": 1.845, "hole_barrier_ev": 2.623}, "dielectric_dependent_pbe0_at_rest": {"electron_barrier_ev": 2.258, "hole_barrier_ev": 3.088}}, "partly_crystallised_but_counted_with_the_rest": {"stacks": "0 of 10", "cells_of_the_glass": "0 of 6"}, "definitions": "The barrier for holes is the channel's valence edge less the insulator's, and that for electrons is the insulator's conduction edge less the channel's. By our own rule, the glass's valence edge passes over one filled level for every 20 anions, which in oxides usually puts it 0.2 to 0.7 eV under the highest, and with nitrogen can put it further. Its conduction edge passes over up to as many empty levels that are spread over fewer than ten atoms.", "run_times": ["r²SCAN and HSE06 on the channel's crystal in our DFT code (8 atoms): 46 s on 16 vCPUs (Intel Xeon).", "melt, quench and vibrations of the glass with PET-MAD, 6 runs (116 atoms): 1,861 to 2,797 s each on 4 vCPUs (AMD EPYC).", "r²SCAN relaxation of the glass in our DFT code, 6 runs (116 atoms): 190 to 754 s each on 16 vCPUs (AMD EPYC, Intel Xeon).", "levels of the glass in our DFT code, once with HSE06 and twice with dielectric-dependent PBE0, 6 runs (116 atoms): 586 to 992 s each on 16 vCPUs (AMD EPYC, Intel Xeon).", "melt and quench of the insulator on the channel with PET-MAD, 10 runs (216 atoms): 429 to 3,243 s each on 16 vCPUs (AMD EPYC, Intel Xeon).", "r²SCAN relaxation of the stack in our DFT code, 10 runs (216 atoms): 249 to 667 s each on 16 vCPUs (AMD EPYC, Intel Xeon)."]}